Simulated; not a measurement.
{"formula": "ZrNiRuIn", "space_group": "F-43m", "property": "Bader charges", "method": {"name": "r²SCAN, with Bader's analysis of the density", "program": "our DFT code", "known_error": "In our tests on over 100 crystals, our DFT code's and VASP's mean charges of an element differed by 0.01 e in the median, and by about 0.3 e at most, in perchlorates, where our DFT code's match a calculation with all the electrons."}, "notes": ["A Bader charge is not an oxidation state: in a salt it's usually smaller, and in an alloy it also counts how the atoms share the space.", "Our own script averages the atoms' charges, and gives any maximum of the density on a bond between two like atoms of a non-metal or metalloid to those atoms.", "Electrons between the atoms, as in an electride, count as an atom's unless the density has a maximum there."], "caution": "The crystal's structure or ground state is in some doubt; see the notes after the results.", "values": {"mean_charges_e": {"Zr": 1.56, "Ni": -0.56, "Ru": -1.21, "In": 0.21}, "mean_basin_volumes_Å3": {"Zr": 13.3, "Ni": 14.9, "Ru": 20.2, "In": 16.7}}, "structure": {"cell": {"a": 6.389}, "sites": [["Zr", "4a", 0, 0, 0], ["Ni", "4c", 0.25, 0.25, 0.25], ["Ru", "4d", 0.75, 0.75, 0.75], ["In", "4b", 0.5, 0.5, 0.5]], "relaxed_in": "r²SCAN", "starting_structure": "a calculated one from the Open Quantum Materials Database"}, "ground_state": {"method": "r²SCAN", "program": "our DFT code", "energy_above_hull_meV_per_atom": 80, "magnetic_order": "ferromagnetic", "kind_of_order_is_decided_in_this_method": false}, "notes_on_the_results": {"notes": ["The remaining notes are on the crystal's structure and ground state.", "The magnetic order is undecided, since the lowest states are too close to rank with confidence. DFT often gives a metal weak moments that the real one lacks, so this one's may not be real."]}, "run_times": {"this_property": ["Our DFT code, r²SCAN single point with Bader charges (4 atoms, 3,456 k-points, spin-polarised): 1.7 min on 4 vCPUs (Intel Xeon)."]}}